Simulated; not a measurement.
{"formula": "NaLi2Fe(CO3)(PO4)", "space_group": "P2_1", "property": "electric field gradients and quadrupole couplings", "method": {"name": "r²SCAN+U (U = 2.5 eV on Fe)", "program": "dft", "known_error": "In our tests on 74 crystals, none a known magnet or with a U, 83 quadrupole couplings lay typically 10% from the measured ones, but small ones can be far off, and in four salts with nearly degenerate d orbitals Fe's Mössbauer splittings were mostly 1.6 to 3 times too large."}, "notes": ["The gradients are for atoms at rest. Vzz is the tensor's principal value of largest size. A coupling is the size of eQVzz/h, for the isotope's tabulated quadrupole moment Q (Stone, IAEA, INDC(NDS)-0833, 2021). A site's number counts its element's sites in the structure's order.", "The gradients are those of the magnetic state, whose order, uneven filling of the orbitals or slight distortion can give a site a gradient or an asymmetry that the structure's symmetry forbids. Where it makes a site's atoms differ, the largest is given. An NQR line leaves out the hyperfine field of that order, which would split it.", "The remaining notes are on the crystal's structure and ground state.", "In our tests on oxides, the gap in r²SCAN with a U missed measured ones by 0.5 eV on average, and was about as often too wide as too narrow.", "r²SCAN+U can choose the wrong magnetic order, or give one to a crystal that really has none."], "caution": "Some of these results are doubtful; see the notes after them.", "values": {"sites": {"Na": {"Vzz_1e21_V_per_m2": 1.12, "asymmetry": 0.99, "isotope": "23Na", "quadrupole_coupling_size_MHz": 2.82, "highest_NQR_line_MHz": 1.63}, "Li1": {"Vzz_1e21_V_per_m2": 0.101, "asymmetry": 0.29, "isotope": "7Li", "quadrupole_coupling_size_MHz": 0.098, "highest_NQR_line_MHz": 0.049}, "Li2": {"Vzz_1e21_V_per_m2": -0.22, "asymmetry": 0.52, "isotope": "7Li", "quadrupole_coupling_size_MHz": 0.213, "highest_NQR_line_MHz": 0.111}, "Fe": {"Vzz_1e21_V_per_m2": 15.5, "asymmetry": 0.57}, "C": {"Vzz_1e21_V_per_m2": 3.05, "asymmetry": 0.07}, "P": {"Vzz_1e21_V_per_m2": 1.13, "asymmetry": 0.87}, "O1": {"Vzz_1e21_V_per_m2": 11.8, "asymmetry": 0.64, "isotope": "17O", "quadrupole_coupling_size_MHz": 7.32, "highest_NQR_line_MHz": 2.06}, "O2": {"Vzz_1e21_V_per_m2": 8.27, "asymmetry": 0.22, "isotope": "17O", "quadrupole_coupling_size_MHz": 5.12, "highest_NQR_line_MHz": 1.52}, "O3": {"Vzz_1e21_V_per_m2": 12.0, "asymmetry": 0.9, "isotope": "17O", "quadrupole_coupling_size_MHz": 7.45, "highest_NQR_line_MHz": 2.0}, "O4": {"Vzz_1e21_V_per_m2": 8.52, "asymmetry": 0.16, "isotope": "17O", "quadrupole_coupling_size_MHz": 5.28, "highest_NQR_line_MHz": 1.57}, "O5": {"Vzz_1e21_V_per_m2": 9.06, "asymmetry": 0.12, "isotope": "17O", "quadrupole_coupling_size_MHz": 5.61, "highest_NQR_line_MHz": 1.68}, "O6": {"Vzz_1e21_V_per_m2": 8.42, "asymmetry": 0.28, "isotope": "17O", "quadrupole_coupling_size_MHz": 5.21, "highest_NQR_line_MHz": 1.54}, "O7": {"Vzz_1e21_V_per_m2": 11.5, "asymmetry": 0.8, "isotope": "17O", "quadrupole_coupling_size_MHz": 7.13, "highest_NQR_line_MHz": 1.95}}}, "structure": {"cell": {"a": 5.044, "b": 6.482, "c": 8.533, "beta": 96.24}, "sites": [["Na", "2a", 0.2281, 0, 0.2681], ["Li", "2a", 0.2249, 0.4731, 0.2749], ["Li", "2a", 0.2999, 0.7459, 0.8984], ["Fe", "2a", 0.2868, 0.2275, 0.6658], ["C", "2a", 0.1691, 0.2367, 0.9575], ["P", "2a", 0.2302, 0.7353, 0.5927], ["O", "2a", -0.003, 0.2122, 0.8344], ["O", "2a", 0.0756, 0.2651, 0.4358], ["O", "2a", 0.0891, 0.26, 0.0938], ["O", "2a", 0.295, 0.5446, 0.6996], ["O", "2a", 0.3454, 0.7192, 0.4354], ["O", "2a", 0.3554, 0.9157, 0.6953], ["O", "2a", 0.4172, 0.2378, 0.9364]], "relaxed_in": "r²SCAN+U (U = 2.5 eV on Fe)", "starting_structure": "a calculated one from the Materials Project"}, "ground_state": {"method": "r²SCAN+U", "program": "dft", "energy_above_hull_meV_per_atom": 33, "magnetic_order": "antiferromagnetic"}, "notes_on_the_results": {"notes": ["Where the asymmetry is near 1, Vzz's sign and axis say little.", "The remaining notes are on the crystal's structure and ground state.", "The electrons with a U may settle in several states, and this is the lowest that a search found in this cell."]}, "run_times": {"this_property": ["r²SCAN+U single point with electric field gradients (52 atoms, 72 k-points, spin-polarised): 78 s on 16 vCPUs (AMD EPYC)."]}}